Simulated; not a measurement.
{"formula": "Ba2InZrSe5", "space_group": "Cmc2_1", "property": "altermagnetism and spin splitting", "method": {"name": "r²SCAN+rVV10", "program": "dft", "known_error": "Its classing of a given order agreed with a second analysis for all 137 antiferromagnets in our tests, so it is as sure as the calculated order and structure."}, "notes": ["The remaining notes are on the crystal's structure and ground state.", "r²SCAN+rVV10 can give a metal moments that are too large, or that the real one lacks, and can choose the wrong order."], "structure": {"cell": {"a": 4.243, "b": 18.509, "c": 13.175}, "sites": [["Ba", "4a", 0, 0.1178, 0], ["Ba", "4a", 0, 0.1388, 0.3823], ["In", "4a", 0, 0.4507, 0.2464], ["Zr", "4a", 0, 0.2133, 0.6711], ["Se", "4a", 0, 0.0541, 0.6324], ["Se", "4a", 0, 0.2898, 0.039], ["Se", "4a", 0, 0.3121, 0.3142], ["Se", "4a", 0, 0.3536, 0.6861], ["Se", "4a", 0, 0.4929, 0.9206]], "relaxed_in": "r²SCAN+rVV10", "starting_structure": "a calculated one from the Alexandria database"}, "values": {"is_altermagnet": false, "largest_spin_moment_within_a_sphere_μB": 0.36, "best_other_order_less_best_altermagnet_meV_per_magnetic_atom": -18}, "ground_state": {"method": "r²SCAN+rVV10", "program": "dft", "energy_above_hull_meV_per_atom": 77, "magnetic_order": "antiferromagnetic"}, "notes_on_the_results": {"notes": ["In the calculated order, spins are opposed in all of the Zr–Zr pairs at 4.24 Å. The real crystal's pattern can be another.", "It isn't an altermagnet, since a translation takes one spin's atoms to the other's, which makes the two spins' bands the same at every k-point. Of the orders that were searched, the best altermagnet lies 18 meV per Zr higher. That compares the best order of each sort on the structure and k-points of the search's rougher runs, and so leaves out what each gains by relaxing."]}}